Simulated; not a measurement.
{"formula": "Na4FeI6F", "space_group": "F-43m", "property": "electric field gradients and quadrupole couplings", "method": {"name": "r²SCAN+U+rVV10 (U = 2.5 eV on Fe)", "program": "dft", "known_error": "In our tests on 74 crystals, none a known magnet or with a U, 83 quadrupole couplings lay typically 10% from the measured ones, but small ones can be far off, and in four salts with nearly degenerate d orbitals Fe's Mössbauer splittings were mostly 1.6 to 3 times too large."}, "notes": ["The gradients are for atoms at rest. Vzz is the tensor's principal value of largest size. A coupling is the size of eQVzz/h, for the isotope's tabulated quadrupole moment Q (Stone, IAEA, INDC(NDS)-0833, 2021).", "Spin–orbit coupling is left out, which can move the gradients at and beside I. In our tests it moved some heavy elements' by next to nothing, and Bi's in Bi₂Se₃ by over half.", "The gradients are those of the magnetic state, whose order, uneven filling of the orbitals or slight distortion can give a site a gradient or an asymmetry that the structure's symmetry forbids. Where it makes a site's atoms differ, the largest is given. An NQR line leaves out the hyperfine field of that order, which would split it.", "The remaining notes are on the crystal's structure and ground state.", "In our tests on five chlorides and bromides, the gap in r²SCAN with a U was up to 1.5 eV too narrow. We have tested no fluoride, whose gap may be several eV too narrow.", "With spin–orbit coupling a gap in r²SCAN+U+rVV10 is usually too narrow, so it needn't be nearer the real one than the gap without.", "r²SCAN+U+rVV10 can choose the wrong magnetic order, or give one to a crystal that really has none."], "caution": "The crystal's structure or ground state is in some doubt; see the notes after the results.", "structure": {"cell": {"a": 12.411}, "sites": [["Na", "16e", 0.3512, 0.3512, 0.3512], ["Fe", "4a", 0, 0, 0], ["I", "24f", 0.2259, 0, 0], ["F", "4c", 0.25, 0.25, 0.25]], "relaxed_in": "r²SCAN+U+rVV10 (U = 2.5 eV on Fe)", "starting_structure": "a calculated one, made by putting other elements into a structure from the Materials Project or the Crystallography Open Database and relaxing it with the learned potential PET-OMat"}, "values": {"sites": {"Na": {"Vzz_1e21_V_per_m2": -0.95, "asymmetry": 0.0, "isotope": "23Na", "quadrupole_coupling_size_MHz": 2.38, "highest_NQR_line_MHz": 1.19}, "Fe": {"Vzz_1e21_V_per_m2": -0.06, "asymmetry": 0.0}, "I": {"Vzz_1e21_V_per_m2": 40.9, "asymmetry": 0.54, "Vzz_axis": "along ⟨100⟩ (towards a neighbouring Fe)", "isotope": "127I", "quadrupole_coupling_size_MHz": 680, "highest_NQR_line_MHz": 194}, "F": {"Vzz_1e21_V_per_m2": 0.0}}}, "ground_state": {"method": "r²SCAN+U+rVV10", "program": "dft", "energy_above_hull_meV_per_atom": 186, "magnetic_order": "antiferromagnetic"}, "notes_on_the_results": {"notes": ["By Löwdin's projections, I's p orbital along the axis of Vzz holds 1.70 electrons, and the two across it 1.93 each on average. These counts move charge from anions to cations, so they compare only between sites with like neighbours, and to about 0.03 electron. In our tests such counts followed large changes of a gradient, but not always those of about 10%.", "The remaining notes are on the crystal's structure and ground state.", "The ground state's band edges weren't searched for again with spin–orbit coupling, so its gap with that may be too wide."]}, "run_times": {"this_property": ["r²SCAN+U+rVV10 single point with electric field gradients (24 atoms, 54 k-points, spin-polarised): 77 s on 16 vCPUs (Intel Xeon).", "r²SCAN+U+rVV10 single point (24 atoms, 54 k-points, spin-polarised): 83 s on 16 vCPUs (AMD EPYC).", "Together these used 43 vCPU-minutes."]}}